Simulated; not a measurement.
{"material": "amorphous Zr₆₉Si₂₆Hf₅ oxide", "nominal_atomic_percent": {"Hf": 1.67, "O": 66.67, "Si": 8.67, "Zr": 23.0}, "how_its_cells_were_made": "The learned potential PET-MAD-S 1.6 cooled 6 melts of about 100 atoms (starting temperature 3600 to 4300 K) at 79 to 95 K/ps, with its pressure corrected to DFT's, to 45% of their starting temperature, and then to 300 K in a few ps. VASP, in r²SCAN+rVV10 without spin, then relaxed each glass's atoms and volume at 0 K. Springs kept the hot anions from pairing. So fast a quench leaves more disorder than a real glass has, and the composition may really crystallise or unmix.", "cell": "Number 6 of 6. One cell's values scatter about the glass's.", "atoms_in_the_cell": {"Hf": 2, "O": 66, "Si": 8, "Zr": 23}, "structure": {"method": "A learned potential's quench, last relaxed in r²SCAN+rVV10 by our DFT code.", "cubic_cell_side_angstrom": 10.668, "positions_angstrom": {"Hf": [[4.89, 5.92, 7.41], [9.25, 1.96, 2.65]], "O": [[6.49, 5.97, 8.7], [3.87, 8.41, 3.02], [9.83, 9.71, 4.9], [0.84, 2.58, 9.31], [3.22, 6.58, 6.27], [9.97, 2.48, 4.48], [4.91, 1.35, 10.3], [1.68, 7.48, 1.24], [0.64, 4.84, 2.33], [1.43, 0.52, 4.74], [2.93, 2.5, 4.66], [7.92, 1.07, 3.98], [1.76, 8.94, 5.67], [0.35, 9.49, 0.47], [8.46, 5.07, 6.0], [2.57, 10.22, 1.36], [5.99, 7.94, 7.28], [5.67, 6.15, 5.53], [1.14, 9.15, 3.19], [0.65, 5.05, 10.45], [4.86, 0.58, 3.88], [4.02, 8.0, 0.23], [1.93, 6.58, 3.78], [6.82, 8.92, 3.23], [3.3, 9.19, 8.07], [9.82, 0.77, 10.0], [5.48, 9.98, 1.23], [10.11, 2.97, 1.03], [9.98, 6.23, 4.21], [3.48, 6.59, 8.77], [6.13, 3.14, 5.04], [0.05, 0.94, 7.04], [6.14, 3.38, 9.57], [8.24, 1.72, 6.82], [1.61, 4.82, 7.99], [3.64, 0.33, 6.23], [8.89, 4.04, 9.16], [10.33, 3.52, 7.01], [6.13, 4.57, 1.12], [8.4, 7.67, 5.73], [2.46, 2.45, 1.3], [8.26, 9.38, 10.48], [5.82, 6.56, 3.16], [2.4, 2.33, 7.3], [2.36, 0.41, 9.57], [4.07, 4.8, 3.93], [3.29, 3.68, 9.56], [6.8, 9.96, 5.87], [7.92, 0.92, 1.33], [5.48, 1.37, 7.68], [3.38, 5.0, 1.22], [4.76, 2.93, 2.44], [5.71, 9.65, 9.14], [0.67, 9.28, 8.01], [7.96, 3.69, 3.29], [8.62, 9.33, 8.01], [0.1, 0.84, 2.21], [6.75, 7.16, 0.25], [8.98, 6.92, 9.2], [10.59, 6.57, 6.78], [8.96, 5.35, 0.98], [0.94, 7.13, 9.22], [4.51, 4.03, 7.08], [7.51, 1.18, 9.39], [4.56, 8.72, 5.34], [1.24, 4.28, 4.61]], "Si": [[6.0, 1.81, 9.16], [0.71, 9.71, 4.65], [0.71, 5.58, 3.79], [8.33, 0.31, 10.54], [9.36, 6.39, 5.71], [10.35, 4.58, 1.0], [2.08, 3.38, 8.56], [1.45, 9.02, 1.59]], "Zr": [[6.56, 7.91, 5.06], [7.41, 5.14, 10.32], [2.53, 6.29, 10.57], [4.02, 9.98, 10.39], [9.57, 2.22, 8.39], [2.0, 7.58, 7.5], [6.01, 4.42, 3.2], [10.14, 8.67, 9.47], [10.39, 5.34, 8.49], [8.68, 10.4, 6.34], [2.75, 3.65, 2.95], [1.96, 0.13, 7.61], [5.13, 9.84, 7.15], [1.06, 1.23, 0.5], [3.4, 10.04, 4.22], [8.18, 3.18, 5.33], [0.97, 2.48, 5.61], [6.51, 0.16, 2.89], [4.48, 2.43, 6.01], [5.54, 7.96, 1.66], [4.52, 3.35, 0.43], [3.82, 6.77, 4.34], [7.1, 8.02, 9.03]]}}, "density": {"method": "The volume that VASP's r²SCAN+rVV10 gave after the learned potential's quench.", "known_error": "It was 4% from the measured density (root mean square) in 45 oxide glasses and dense films.", "g_per_cm3": 5.11}, "thermal_conductivity": {"method": "Calculated by the harmonic theory of Allen and Feldman, in r²SCAN+rVV10 without spin, by our plane-wave PAW DFT code. That relaxed the cell's atoms again at its volume, to 0.003 eV/Å, and found its force constants by perturbation theory, at 500 eV and Γ. They were interpolated to 4×4×4 wavevectors, with the long-ranged forces of the Born charges. A mode's diffusivity sums its couplings to the others by the heat flux, and we gave that sum's delta function a Gaussian's standard deviation of 1.2 meV, which is four spacings of the lower half of the modes. The modes have Bose–Einstein statistics, and the structure is frozen at every temperature. Anharmonicity, the long free paths of sound waves, any electrons' heat and a film's interfaces are left out.", "known_error": "It usually reads low, and it failed its check on films. For about 55 bulk oxide glasses at room temperature, it gave a median 0.8 of the measured value, and 0.65 to 1.1 for eight in ten. About a quarter of those were measured as diffusivities, which we multiplied by our own heat capacities. For 19 oxide and nitride films the median was 0.8 too, but that range was 0.5 to 1.6, and it predicted the changes between one laboratory's films no better than assuming none. In–Zn and In–Ga–Zn oxides read 0.45 to 0.75, and no oxide of Hf or Zr could be checked. Other temperatures are nearly unchecked, and the cold values can be much lower still, as Si₃N₄'s was at 100 K.", "at_300_k_w_per_m_k": 0.94, "along_x_y_and_z_at_300_k_w_per_m_k": [0.928, 0.918, 0.974], "by_temperature_w_per_m_k": {"100 K": 0.456, "150 K": 0.645, "200 K": 0.779, "250 K": 0.873, "300 K": 0.94, "400 K": 1.02, "500 K": 1.07, "600 K": 1.1}}, "dielectric_response": {"method": "Perturbation theory in r²SCAN+rVV10 by our DFT code, on a shifted 2×2×2 mesh, with the ions' part from the harmonic modes at Γ. One soft mode can dominate that part in a cell.", "known_error": "These weren't themselves checked against measurements. In 356 oxide cells both constants were a median 2% above those of a method in VASP, whose static constant erred by about 25% against measured oxides. That one was 1.6 to 1.8 times too high for five of nine films with much La or Zr, and only 0.4 to 0.6 of the four highest measured constants, those of Nb₂O₅, SrTa₂O₆, LaLuO₃ and a bismuth borate.", "electronic_dielectric_constant": 4.15, "static_dielectric_constant": 17.7, "mean_born_charges_e": {"Hf": 5.12, "O": -2.35, "Si": 3.64, "Zr": 5.05}}, "run_times": ["r²SCAN+rVV10 relaxation, perturbation theory with a field and Allen–Feldman sums in our DFT code (99 atoms): 561 s on 16 vCPUs (AMD EPYC)."]}